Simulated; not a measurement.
{"formula": "TaMoSi", "space_group": "P-62m", "property": "Bader charges", "method": {"name": "r²SCAN, with Bader's analysis of the density", "program": "our DFT code", "known_error": "In our tests on over 100 crystals, our DFT code's and VASP's mean charges of an element differed by 0.01 e in the median, and by about 0.3 e at most, in perchlorates, where our DFT code's match a calculation with all the electrons."}, "notes": ["Sites are numbered by element in the order of the structure's list, and are given only where an element's atoms differ by 0.05 e or more.", "A Bader charge is not an oxidation state: in a salt it's usually smaller, and in an alloy it also counts how the atoms share the space.", "Our own script averages the atoms' charges, and gives any maximum of the density on a bond between two like atoms of a non-metal or metalloid to those atoms.", "Electrons between the atoms, as in an electride, count as an atom's unless the density has a maximum there.", "The values leave out spin–orbit coupling."], "values": {"mean_charges_e": {"Ta": 1.09, "Mo": -0.11, "Si": -0.99}, "charges_of_unlike_sites_e": {"Si1": -0.68, "Si2": -1.14}, "mean_basin_volumes_Å3": {"Ta": 14.3, "Mo": 16.0, "Si": 15.4}}, "structure": {"cell": {"a": 6.912, "c": 3.314}, "sites": [["Ta", "3f", 0.402, 0, 0], ["Mo", "3g", 0.7407, 0, 0.5], ["Si", "1a", 0, 0, 0], ["Si", "2d", "1/3", "2/3", 0.5]], "relaxed_in": "r²SCAN", "starting_structure": "a calculated one from the Open Quantum Materials Database"}, "ground_state": {"method": "r²SCAN", "program": "our DFT code", "energy_above_hull_meV_per_atom": 0, "magnetic_order": "none"}, "run_times": {"this_property": ["Our DFT code, r²SCAN single point with Bader charges (9 atoms, 735 k-points): 39 s on 4 vCPUs (AMD EPYC)."]}}